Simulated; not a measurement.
{"formula": "ZrGeO4", "space_group": "I4_1/a", "property": "quasiparticle band gap", "method": {"name": "G₀W₀ from r²SCAN, without phonons or spin–orbit coupling, but for the values that name the coupling", "program": "dft", "known_error": "In our tests on 47 oxides of early transition metals, G₀W₀ from r²SCAN was nearly always too wide: by 0.3 eV on average against ten band gaps, and by 1.2 against 37 edges of absorption. With Ti, V or Cr that is probably partly because our basis is incomplete."}, "notes": ["For the gap with spin–orbit coupling, each band edge is moved as the coupling moves it in r²SCAN.", "Excitons absorb light below this gap: by some tens of meV in a covalent semiconductor, by up to several tenths of an eV in an oxide, and by 1 to 4 eV where molecular ions or separate groups, such as NO₂⁻ or VO₄³⁻, hold them.", "The DFT code gives the quasiparticle levels, and our own scripts extrapolate them in plane waves and k-points and interpolate them onto a denser mesh of k-points.", "Coordinates of k are in the reciprocal axes of the conventional cell."], "values": {"band_gap_eV": 6.33, "gap_type": "indirect", "valence_top_at": "Γ", "conduction_bottom_at": "near k = (0.55, 0.13, 0.02)", "least_direct_gap_eV": 6.48, "least_direct_gap_at": "near k = (0.58, 0.1, 0.03)", "numerical_error_eV": 0.08, "quasiparticle_weight_at_valence_top": 0.78, "quasiparticle_weight_at_conduction_bottom": 0.82, "gap_between_the_same_states_in_r²SCAN_eV": 4.6, "gap_between_the_same_states_with_bare_exchange_eV": 15.4, "band_gap_with_spin_orbit_eV": 6.33, "least_direct_gap_with_spin_orbit_eV": 6.48}, "structure": {"origin_choice": 2, "cell": {"a": 4.873, "c": 10.594}, "sites": [["Zr", "4a", 0, 0.25, 0.125], ["Ge", "4b", 0, 0.25, 0.625], ["O", "16f", 0.1721, 0.0165, 0.2934]], "relaxed_in": "r²SCAN", "starting_structure": "a measured one from the Crystallography Open Database"}, "ground_state": {"method": "r²SCAN", "program": "dft", "energy_above_hull_meV_per_atom": 0, "band_gap_eV": 4.6, "magnetic_order": "none"}, "notes_on_the_results": {"notes": ["On 64 k-points, with the screening and the empty bands cut off at 100 eV, G₀W₀'s gap is an unconverged 5.99 eV. Extrapolating the mesh, from 16 and 64 points, changes that by 0.00 eV. Extrapolating the basis, by runs with harder PAW files and cutoffs of up to 260 eV on a coarser mesh, and by a remainder that is fitted to higher cutoffs in small cells, changes it by +0.35 eV. An edge lies between the mesh's points, where the correction is interpolated. The numerical error is about ±0.08 eV, mostly from the basis.", "Spin–orbit coupling changes r²SCAN's gap by under 0.02 eV."]}, "run_times": {"this_property": ["G₀W₀@r²SCAN quasiparticle energies with their ground state, 5 runs (12 atoms): from 61 s (2×2×2 k-mesh, 336 bands, 100 eV screening cutoff) to 12 min (2×2×2 k-mesh, 1,247 bands, 260 eV screening cutoff) on 4 vCPUs (Intel Xeon), summing to 22 min.", "G₀W₀@r²SCAN quasiparticle energies with their ground state (12 atoms, 4×4×4 k-mesh, 336 bands, 100 eV screening cutoff): 2.1 min on 16 vCPUs (AMD EPYC).", "r²SCAN single point with band energies, 2 runs (12 atoms, 75 k-points): 3 s (bands at 7 k-points) and 5 s (bands at 3 k-points) on 4 vCPUs (AMD EPYC).", "r²SCAN+SOC single point with band energies (12 atoms, 75 k-points, with a search for the band edges): 38 s on 16 vCPUs (AMD EPYC).", "Together these used 2.2 vCPU-hours."]}}